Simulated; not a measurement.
{"property": "core-level binding energies and their shifts (XPS)", "surface": "bare cubic TaN(100), distorted", "species": "HCOOH (formic acid), adsorbed whole. 2 of its O are each bonded to 1 Ta of the surface; its C is bonded to 1 N of the surface.", "series": ["Core levels after adsorption of the carboxylic acids, RCOOH, on bare cubic TaN(100), distorted, changing the group R", "Core levels after adsorption of HCOOH on the bare (100) faces of cubic nitrides and carbides, changing the compound"], "slab": "The slab was cut from the bulk crystal, with 3 atomic layers. The lowest is held at the bulk's places. The best arrangements from annealing with the learned potential PET-MAD-S were at most 0.01 eV lower in DFT. Here its cell has 48 Ta, 48 N, 2 O, C and 2 H in all, on 1.54 nm², which makes 0.65 of the added species per nm². Real cubic TaN has vacancies. This perfect, thin slab distorts, which lifts one top N in four and lowers the energy by about 0.17 eV for each top Ta. That pattern is this cell's, not a measured one, and an adsorbate can change it. The clean face is metastable, as a rearranged form of a slab of 64 atoms lies about 0.9 eV lower in r²SCAN+rVV10.", "definition": "A binding energy is the energy that takes one electron out of that atom's core shell, with the other electrons relaxed and the nuclei held, as in the main line of an X-ray photoelectron spectrum (XPS). It counts from the Fermi level. For a shift from a gas, the clean face's work function is added. A shift is this line less the other, so that a positive one is a higher binding energy. Its initial-state part is the change in the depth of the shell's Kohn–Sham level without a hole, and its final-state part is the rest, which is negative where the hole is better screened. Satellites, multiplets and vibrations are left out.", "method": "Plane-wave PAW DFT in VASP 6.6.1, in r²SCAN, RPBE and PBEsol, all on that one structure, with a cutoff of 450 eV, real-space projectors, Gaussian smearing of 0.15 eV, a Γ-centred 3×3 mesh, and the Coulomb kernel cut off across the vacuum. The PAW files are Ta_pv, N_GW, O, C and H. Each energy is the difference of two self-consistent total energies, with and without the hole (ΔSCF). The hole is spherical and has no spin, and the rest of the core is frozen. The runs have no spin. The electron goes to the Fermi level. Our own classical correction, for a charge and its mirror image with the calculated dipole, takes out the repulsion of the hole's periodic images. Charges are Bader's, from critic2, and count the hole's own. They're only a rough guide to a shift, since a hole makes its atom's basin swell, and the border between two atoms of one element moves easily. So a species' gain of Bader electrons overstates what the hole draws from the slab, most of all where its atom is bonded to the surface. A bond here is a distance within about 0.4 Å of the sum of two covalent radii.", "scale": "The calculation gives only differences, so each functional is made to match one measured line of each element, which no shift depends on: O 1s at 539.9 eV in H2O gas (as given by Ozaki et al., 2016); C 1s at 290.84 eV in CH4 gas (as given by Wang and Chong, 2025); Ta 4f7/2 at 21.6 eV from the Fermi level in tantalum (as given by the X-Ray Data Booklet); N 1s at 405.52 eV in NH3 gas (as given by Jana and Herbert, 2023).", "known_errors": "Our lab check was on faces of metals, clean and with atoms or small molecules. r²SCAN missed 19 measured shifts of the substrate's own top atoms by 0.07 eV on average, or 20% of their mean size (RPBE by 0.06 eV and PBEsol by 0.06 eV), and by 0.1 at most, and had the right sign in 15 of the 15 of 0.2 eV or more. It missed 34 binding energies by 0.20 eV on average, or 0.05% (RPBE by 0.26 eV and PBEsol by 0.27 eV), and by 0.7 at most. In a change of those from one species or surface to another it missed by 0.29 eV, or 23% of the changes' mean size. That met our own marks. It had no case like this one, with such a species on this sort of substrate, so these values' errors may be larger. The scale of Ta is set in a metallic crystal, and carries over to other materials less well. On such scales r²SCAN's binding energies of gases were off from measurements by -0.1 to +0.1 eV for Sn, -1.2 to -0.3 eV for Ti, -1.1 to -0.3 eV for Cr, +0.3 to +0.4 eV for Fe and +0.2 to +0.9 eV for Co (at most 0.3%), and no other element was tested. A distance between such a line and another element's has that error too, and shifts between like compounds should be surer. On the molecules by which we chose the PAW files, r²SCAN's shifts differed on average from those of all-electron PySCF, whose whole core relaxes, by 0.03 eV for O (2%; 8 molecules; 0.05 eV in the final-state part alone), 0.05 eV for C (1%; 10 molecules; 0.03 eV in the final-state part alone), 0.19 eV for Ta (6%; 3 molecules; 0.07 eV in the final-state part alone) and 0.04 eV for N (1%; 8 molecules; 0.02 eV in the final-state part alone). In tests on Al, Cu or Ru, a line moved by 0.02 eV on average and 0.07 at most with the holes twice as far apart, at the same coverage (6 holes, in PBEsol); by 0.01 eV on average and 0.02 at most with a finer k-mesh (6 holes, in PBEsol); by 0.04 eV on average and 0.14 at most with a cutoff of 600 eV and exact projectors (6 holes, in r²SCAN). At the top of a tall species the holes' distance moved one by 0.11 eV. No thicker slab of a metal was tested. No shift of a surface species from a free molecule was checked against measurements, and such a one also has the error of the face's vacuum level. The lines are for this coverage, and include the field of the species in the other cells. In three PBEsol tests outside metals, a quarter of the coverage moved a line by 0.14 to 0.37 eV, or 14 to 27% of the species' change to the vacuum level. A line also depends on its structure: bonds 0.02 Å shorter moved one molecule's Hf 4f by 0.22 eV.", "substrate": {"about": "Its own lines are of a hole in a supercell of 128 atoms of the bulk crystal, at the slab's calculated lattice. The scales' crystals have lattices of their own, so even a pure metal's line can differ a little from the one that sets its scale.", "doubt": "Ta's levels in the clean slab's middle lie 0.8 eV higher than the bulk's, from the Fermi level in r²SCAN. So the slab is probably too thin, or too distorted, and its lines and shifts may be off by as much.", "binding_energy_eV": {"Ta 4f7/2": {"r²SCAN": 24.02, "RPBE": 23.92, "PBEsol": 23.89}, "N 1s": {"r²SCAN": 398.42, "RPBE": 398.45, "PBEsol": 398.64}}, "clean_face's_work_function_eV": {"r²SCAN": 3.28, "RPBE": 3.18, "PBEsol": 3.49}, "work_function_with_the_species_in_r²SCAN_eV": 3.28}, "lines": [{"line": "O 1s", "atom": "O1", "which_is": "O in HCOOH, bonded to C, and to Ta of the surface", "atoms_like_it_with_itself": 1, "bond_lengths_ang": {"C": [1.33], "surface Ta": [2.09]}, "height_over_the_clean_face's_outermost_heavy_atom_ang": 1.5, "binding_energy_eV": {"r²SCAN": 531.76, "RPBE": 531.72, "PBEsol": 531.81}, "shifts": [{"from": "free HCOOH's O bonded to C", "eV": {"RPBE": -3.89, "PBEsol": -3.66}, "initial-state_part_in_r²SCAN_eV": -0.54, "final-state_part_in_r²SCAN_eV": -3.3}], "in_r²SCAN": {"bader_charge_without_and_with_the_hole_e": [-1.23, -0.73], "species'_gain_of_bader_electrons_with_the_hole": 0.53, "correction_for_the_hole's_images_already_included_eV": -0.01}}, {"line": "C 1s", "atom": "C2", "which_is": "C in HCOOH, bonded to H and 2 O, and to N of the surface", "atoms_like_it_with_itself": 1, "bond_lengths_ang": {"H": [1.1], "O": [1.33, 1.55], "surface N": [1.46]}, "height_over_the_clean_face's_outermost_heavy_atom_ang": 1.6, "binding_energy_eV": {"r²SCAN": 288.78, "RPBE": 288.57, "PBEsol": 288.6}, "shifts": [{"from": "free HCOOH's C bonded to H and 2 O", "eV": {"r²SCAN": -3.67, "RPBE": -3.68, "PBEsol": -3.5}, "initial-state_part_in_r²SCAN_eV": 0.06, "final-state_part_in_r²SCAN_eV": -3.73}], "in_r²SCAN": {"bader_charge_without_and_with_the_hole_e": [1.32, 0.21], "species'_gain_of_bader_electrons_with_the_hole": 1.01, "correction_for_the_hole's_images_already_included_eV": -0.01}}, {"line": "O 1s", "atom": "O3", "which_is": "O in HCOOH, bonded to H and C, and to Ta of the surface", "atoms_like_it_with_itself": 1, "bond_lengths_ang": {"H": [0.97], "C": [1.55], "surface Ta": [2.23]}, "height_over_the_clean_face's_outermost_heavy_atom_ang": 1.6, "binding_energy_eV": {"r²SCAN": 533.61, "RPBE": 533.5, "PBEsol": 533.54}, "shifts": [{"from": "free HCOOH's O bonded to H and C", "eV": {"r²SCAN": -3.87, "RPBE": -3.97, "PBEsol": -3.74}, "initial-state_part_in_r²SCAN_eV": -0.47, "final-state_part_in_r²SCAN_eV": -3.4}], "in_r²SCAN": {"bader_charge_without_and_with_the_hole_e": [-1.17, -0.85], "species'_gain_of_bader_electrons_with_the_hole": 0.59, "correction_for_the_hole's_images_already_included_eV": -0.01}}, {"line": "Ta 4f7/2", "atom": "Ta4", "which_is": "surface Ta bonded to 5 N, and to O of the species", "atoms_like_it_with_itself": 2, "bond_lengths_ang": {"N": [2.21, 2.23, 2.26, 2.3, 2.32], "species O": [2.23]}, "height_over_the_clean_face's_outermost_heavy_atom_ang": -0.6, "binding_energy_eV": {"r²SCAN": 23.87, "RPBE": 23.74, "PBEsol": 23.71}, "shifts": [{"from": "the substrate's own line", "eV": {"r²SCAN": -0.15, "RPBE": -0.18, "PBEsol": -0.18}, "initial-state_part_in_r²SCAN_eV": -0.27, "final-state_part_in_r²SCAN_eV": 0.12}], "in_r²SCAN": {"bader_charge_without_and_with_the_hole_e": [1.78, 1.28], "range_of_the_like_atoms'_initial-state_shifts_from_this_one_eV": [0.0, 0.07], "correction_for_the_hole's_images_already_included_eV": 0.0}}, {"line": "N 1s", "atom": "N5", "which_is": "surface N bonded to 4 Ta, and to C of the species", "atoms_like_it_with_itself": 1, "bond_lengths_ang": {"Ta": [2.21, 2.22, 2.32, 2.33], "species C": [1.46]}, "height_over_the_clean_face's_outermost_heavy_atom_ang": 0.3, "binding_energy_eV": {"r²SCAN": 398.31, "RPBE": 398.36, "PBEsol": 398.53}, "shifts": [{"from": "the substrate's own line", "eV": {"r²SCAN": -0.11, "RPBE": -0.09, "PBEsol": -0.1}, "initial-state_part_in_r²SCAN_eV": -0.48, "final-state_part_in_r²SCAN_eV": 0.37}], "in_r²SCAN": {"bader_charge_without_and_with_the_hole_e": [-1.47, -1.31], "correction_for_the_hole's_images_already_included_eV": 0.0}}], "agreement_of_the_functionals": {"shifts_whose_sign_they_agree_on": 4, "shifts_whose_sign_they_disagree_on": 0, "other_shifts_within_0.1_eV_of_zero_in_one_or_more": 1, "their_mean_span": "0.14 eV, or 6% of the shifts' mean size"}, "clean_face's_top_atoms'_binding_energies_in_r²SCAN_eV": ["N bonded to 5 Ta, 0.0 Å deep: 397.65", "Ta bonded to 5 N, 0.7 Å deep: 23.85", "N bonded to 5 Ta, 0.6 Å deep: 397.33"], "structure": {"about": "In Å, with z along the outward normal. The atoms with lines are numbered, and the rest of the species and the slab's nearest atoms follow.", "cell_ang": [[12.409, 0.0, 0.0], [0.0, 12.409, 0.0], [0.0, 0.0, 18.0]], "atoms": ["O1 0.00 0.00 0.00", "C2 -0.81 1.06 0.07", "O3 0.03 2.36 0.08", "Ta4 0.05 2.67 -2.13", "N5 -1.49 1.21 -1.21", "H 0.89 2.11 0.45", "H -1.42 1.12 0.98", "Ta 0.07 -0.29 -2.07", "N 0.21 2.59 -4.33", "Ta -2.85 2.67 -2.17", "Ta -2.84 -0.28 -2.17", "N -1.44 4.30 -1.86", "N 1.77 1.20 -2.06", "N 1.70 4.28 -2.12", "Ta -1.42 1.18 -4.17", "Ta -1.25 4.29 -4.20", "N -1.44 -1.92 -1.88", "Ta 1.54 4.31 -4.25", "N -4.48 1.19 -1.97", "Ta 1.90 1.19 -4.30", "Ta 0.05 5.90 -2.20", "N 1.70 -1.90 -2.12", "Ta 3.42 2.64 -2.17"]}, "run_times": ["the ground state of a slab in VASP, in PBEsol and then RPBE and then r²SCAN (101 atoms): 2,755 s on 16 vCPUs (AMD EPYC).", "a core hole of a slab in VASP, in PBEsol and then RPBE and then r²SCAN, 5 runs (101 atoms): 1,628 to 2,570 s each on 16 vCPUs (AMD EPYC, Intel Xeon)."]}